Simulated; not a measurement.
{"formula": "Ca3Co2Si4O14", "space_group": "C2/c", "property": "Bader charges", "method": {"name": "r²SCAN+U (U = 2.3 eV on Co), with Bader's analysis of the density", "program": "our DFT code", "known_error": "In our tests on over 100 crystals, our DFT code's and VASP's mean charges of an element differed by 0.01 e in the median, and by about 0.3 e at most, in perchlorates, where our DFT code's match a calculation with all the electrons."}, "notes": ["Sites are numbered by element in the order of the structure's list, and are given only where an element's atoms differ by 0.05 e or more.", "A Bader charge is not an oxidation state: in a salt it's usually smaller, and in an alloy it also counts how the atoms share the space.", "Our own script averages the atoms' charges, and gives any maximum of the density on a bond between two like atoms of a non-metal or metalloid to those atoms.", "The remaining notes are on the crystal's structure and ground state.", "In our tests on oxides, the gap in r²SCAN with a U missed measured ones by 0.5 eV on average, and was about as often too wide as too narrow.", "r²SCAN+U can choose the wrong magnetic order, or give one to a crystal that really has none."], "caution": "The crystal's structure or ground state is in some doubt; see the notes after the results.", "structure": {"cell": {"a": 16.82, "b": 7.617, "c": 9.99, "beta": 122.81}, "sites": [["Ca", "4e", 0, 0.3447, 0.25], ["Ca", "8f", 0.1973, 0.031, 0.4598], ["Co", "4a", 0, 0, 0], ["Co", "4e", 0, 0.7899, 0.25], ["Si", "8f", 0.1259, 0.3348, 0.6462], ["Si", "8f", 0.1761, 0.292, 0.1561], ["O", "8f", 0.0518, 0.3988, 0.6903], ["O", "8f", 0.0644, 0.0367, 0.7175], ["O", "8f", 0.086, 0.2032, 0.4968], ["O", "8f", 0.1029, 0.164, 0.0155], ["O", "8f", 0.1654, 0.4962, 0.0926], ["O", "8f", 0.1805, 0.2903, 0.32], ["O", "8f", 0.2203, 0.2651, 0.8157]], "relaxed_in": "r²SCAN+U (U = 2.3 eV on Co)", "starting_structure": "a calculated one from the Materials Project"}, "values": {"mean_charges_e": {"Ca": 1.66, "Co": 1.69, "Si": 3.31, "O": -1.54}, "charges_of_unlike_sites_e": {"Co1": 1.78, "Co2": 1.59, "O1": -1.51, "O2": -1.14, "O3": -1.58, "O4": -1.56, "O5": -1.7, "O6": -1.63, "O7": -1.7}, "mean_basin_volumes_Å3": {"Ca": 12.3, "Co": 8.0, "Si": 2.8, "O": 14.6}}, "ground_state": {"method": "r²SCAN+U", "program": "our DFT code", "energy_above_hull_meV_per_atom": 41, "magnetic_order": "ferromagnetic", "kind_of_order_is_decided_in_this_method": false}, "notes_on_the_results": {"notes": ["The remaining notes are on the crystal's structure and ground state.", "The magnetic order is undecided, since the lowest states are too close to rank with confidence."]}, "run_times": {"this_property": ["Our DFT code, r²SCAN+U single point with Bader charges (46 atoms, 72 k-points, spin-polarised): 1.9 min on 16 vCPUs (AMD EPYC)."]}}